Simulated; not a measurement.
{"formula": "NiAsS", "space_group": "Pmn2_1", "property": "orbital make-up of the electronic states", "method": {"name": "r²SCAN, with Löwdin's projections of the states", "program": "our DFT code", "known_error": "In our tests on 61 crystals, our DFT code and VASP agreed within 0.05 eV on a centre and 1 point on a share nine times in ten, but another choice of orbitals often changes a share by 10 to 60% of itself, and typically moves a centre by 0.1 eV, or by 0.3 for an early metal's d and 0.7 for a metal's p."}, "notes": ["Our DFT code projects the states on free atoms' orbitals, made orthogonal by Löwdin's method, and our own script averages over energy, so counts and shares are approximate.", "A shell's centre is the mean energy of the middle 80% of its filled states, over all its element's atoms, and its marks are the means around their 10% and 90% points. Its count includes its share of the bonds, so a formally empty shell has one too.", "Energies are from the Fermi level, and states are counted down to −12 eV, or −17 for As 4s, As 4p and S 3p. A shell may have gaps between its marks, so its centre is a mean and needn't be a level. Weight in a distant band can pull a mark far out, and the centre too.", "Densities of states are of both spins, and are converged to about 5%, except beside narrow peaks and in dips. Those at the Fermi level are averaged over about 0.1 eV, so beside a steep edge they take in its tail.", "The rest of the states lies in shells that aren't named, such as most elements' outer s, or in no orbital, as between the atoms. Most metals' empty p shells aren't projected on, so their neighbours' counts and shares take in part of that weight.", "The remaining notes are on the crystal's structure and ground state.", "r²SCAN can give a metal moments that are too large, or that the real one lacks, and can choose the wrong order."], "values": {"filled_shells": {"Ni 3d": {"electrons_per_atom": 8.7, "centre_eV": -2.86, "lower_mark_eV": -4.8, "upper_mark_eV": -1.6}, "As 4s": {"electrons_per_atom": 1.8, "centre_eV": -11.4, "lower_mark_eV": -15.0, "upper_mark_eV": -5.4}, "As 4p": {"electrons_per_atom": 3.3, "centre_eV": -4.35, "lower_mark_eV": -8.8, "upper_mark_eV": -1.7}, "S 3p": {"electrons_per_atom": 4.5, "centre_eV": -4.72, "lower_mark_eV": -7.7, "upper_mark_eV": -1.7}}, "states_at_the_fermi_level_per_eV_per_atom": 0.46, "mean_states_per_eV_per_atom_in_ranges_from_the_fermi_level": {"−1.5 to 0 eV": 0.3, "−0.3 to 0 eV": 0.4, "0 to 0.3 eV": 0.48, "0 to 1.5 eV": 0.47}, "shares_at_the_fermi_level_percent": {"Ni 3d": 54, "As 4p": 18, "S 3p": 17, "As 4s": 6, "the rest": 5}, "states_at_the_fermi_level_per_eV_per_atom_of_its_element": {"Ni 3d": 0.75, "As 4s": 0.083, "As 4p": 0.25, "S 3p": 0.23}}, "structure": {"cell": {"a": 3.556, "b": 4.699, "c": 5.663}, "sites": [["Ni", "2a", 0, 0.2404, 0], ["As", "2a", 0, 0.4527, 0.3803], ["S", "2a", 0, 0.0577, 0.6228]], "relaxed_in": "r²SCAN", "starting_structure": "a calculated one from the Alexandria database"}, "ground_state": {"method": "r²SCAN", "program": "our DFT code", "energy_above_hull_meV_per_atom": 0, "magnetic_order": "ferromagnetic"}, "notes_on_the_results": {"notes": ["Within 1.5 eV of the Fermi level the density of states, per eV and atom and averaged over about 0.1 eV, is highest (0.54) at +0.30 eV. Within 1.5 eV of the Fermi level it is lowest (0.22) at −1.15 eV."]}, "run_times": {"this_property": ["Our DFT code, r²SCAN single point with density of states, 2 runs (6 atoms, 3,024-point k-mesh for the density of states, spin-polarised): 62 s (560 k-points) and 2.1 min (1,800 k-points) on 16 vCPUs (AMD EPYC)."]}}